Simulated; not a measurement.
{"formula": "C16H15ClN2O6", "space_group": "P-1", "property": "electric field gradients and quadrupole couplings", "method": {"name": "r²SCAN+rVV10", "program": "dft", "known_error": "In our tests on 74 crystals, 83 quadrupole couplings of various elements lay typically 10% from the measured ones, and within 25% four times in five, though small ones can be far off."}, "notes": ["The gradients are for atoms at rest. Vzz is the tensor's principal value of largest size. A coupling is the size of eQVzz/h, for the isotope's tabulated quadrupole moment Q (Stone, IAEA, INDC(NDS)-0833, 2021). A site's number counts its element's sites in the structure's order.", "Our tests had no ²H, and no ¹⁴N in a molecule. Where water or a CH₃, NH₃ or NH₄ group turns, a measured coupling is an average, and can be far smaller."], "caution": "Some of these results are doubtful; see the notes after them.", "structure": {"cell": {"a": 7.545, "b": 8.132, "c": 13.084, "alpha": 74.67, "beta": 79.18, "gamma": 85.72}, "sites": [["C", "2i", 0.01, 0.2034, 0.3925], ["C", "2i", 0.0376, 0.7059, 0.4415], ["C", "2i", 0.0979, 0.7174, 0.5348], ["C", "2i", 0.0956, 0.8913, 0.8626], ["C", "2i", 0.1345, 0.2267, 0.5746], ["C", "2i", 0.1442, 0.6237, 0.3583], ["C", "2i", 0.1778, 0.1374, 0.4134], ["C", "2i", 0.1915, 0.8726, 0.9561], ["C", "2i", 0.239, 0.3727, 0.9538], ["C", "2i", 0.2439, 0.1488, 0.5031], ["C", "2i", 0.2757, 0.3257, 0.8577], ["C", "2i", 0.3078, 0.3972, 0.1254], ["C", "2i", 0.3583, 0.3333, 0.0274], ["C", "2i", 0.4349, 0.2347, 0.8336], ["C", "2i", 0.4439, 0.8072, 0.0953], ["C", "2i", 0.4798, 0.7575, 0.999], ["H", "2i", 0.0327, 0.0398, 0.1251], ["H", "2i", 0.0364, 0.8071, 0.6787], ["H", "2i", 0.0675, 0.7664, 0.8536], ["H", "2i", 0.1214, 0.5721, 0.2221], ["H", "2i", 0.1182, 0.7922, 0.0306], ["H", "2i", 0.1163, 0.444, 0.9734], ["H", "2i", 0.1774, 0.9631, 0.7883], ["H", "2i", 0.1817, 0.2373, 0.6455], ["H", "2i", 0.1815, 0.3599, 0.802], ["H", "2i", 0.2141, 0.9968, 0.9683], ["H", "2i", 0.3213, 0.8779, 0.1159], ["H", "2i", 0.3759, 0.0971, 0.5169], ["H", "2i", 0.3882, 0.4329, 0.2572], ["H", "2i", 0.4666, 0.195, 0.7593], ["H", "2i", 0.4571, 0.6793, 0.8208], ["O", "2i", 0.0652, 0.647, 0.2741], ["O", "2i", 0.1581, 0.4743, 0.1406], ["O", "2i", 0.2215, 0.0227, 0.2665], ["O", "2i", 0.2856, 0.5426, 0.3688], ["O", "2i", 0.3636, 0.7917, 0.9287], ["O", "2i", 0.442, 0.0025, 0.3542], ["N", "2i", 0.2885, 0.0482, 0.339], ["N", "2i", 0.4195, 0.3743, 0.1958], ["Cl", "2i", 0.3063, 0.6394, 0.5652]], "relaxed_in": "r²SCAN+rVV10", "starting_structure": "a measured one from the Crystallography Open Database"}, "values": {"sites": {"C1": {"Vzz_1e21_V_per_m2": 2.78, "asymmetry": 0.3}, "C2": {"Vzz_1e21_V_per_m2": 2.18, "asymmetry": 0.4}, "C3": {"Vzz_1e21_V_per_m2": -3.14, "asymmetry": 0.41}, "C4": {"Vzz_1e21_V_per_m2": 0.69, "asymmetry": 0.06}, "C5": {"Vzz_1e21_V_per_m2": 3.43, "asymmetry": 0.25}, "C6": {"Vzz_1e21_V_per_m2": 3.28, "asymmetry": 0.69}, "C7": {"Vzz_1e21_V_per_m2": -3.2, "asymmetry": 0.52}, "C8": {"Vzz_1e21_V_per_m2": 4.87, "asymmetry": 0.08}, "C9": {"Vzz_1e21_V_per_m2": 3.46, "asymmetry": 0.21}, "C10": {"Vzz_1e21_V_per_m2": 3.29, "asymmetry": 0.3}, "C11": {"Vzz_1e21_V_per_m2": 2.6, "asymmetry": 0.01}, "C12": {"Vzz_1e21_V_per_m2": 3.59, "asymmetry": 0.4}, "C13": {"Vzz_1e21_V_per_m2": -1.29, "asymmetry": 0.74}, "C14": {"Vzz_1e21_V_per_m2": 3.65, "asymmetry": 0.07}, "C15": {"Vzz_1e21_V_per_m2": 2.06, "asymmetry": 0.38}, "C16": {"Vzz_1e21_V_per_m2": -3.49, "asymmetry": 0.06}, "H1": {"Vzz_1e21_V_per_m2": 2.88, "asymmetry": 0.03, "isotope": "2H", "quadrupole_coupling_size_MHz": 0.199, "highest_NQR_line_MHz": 0.151}, "H2": {"Vzz_1e21_V_per_m2": 2.87, "asymmetry": 0.05, "isotope": "2H", "quadrupole_coupling_size_MHz": 0.198, "highest_NQR_line_MHz": 0.151}, "H3": {"Vzz_1e21_V_per_m2": 2.74, "asymmetry": 0.04, "isotope": "2H", "quadrupole_coupling_size_MHz": 0.189, "highest_NQR_line_MHz": 0.144}, "H4": {"Vzz_1e21_V_per_m2": 1.6, "asymmetry": 0.21, "isotope": "2H", "quadrupole_coupling_size_MHz": 0.111, "highest_NQR_line_MHz": 0.089}, "H5": {"Vzz_1e21_V_per_m2": 2.62, "asymmetry": 0.07, "isotope": "2H", "quadrupole_coupling_size_MHz": 0.181, "highest_NQR_line_MHz": 0.139}, "H6": {"Vzz_1e21_V_per_m2": 2.92, "asymmetry": 0.02, "isotope": "2H", "quadrupole_coupling_size_MHz": 0.202, "highest_NQR_line_MHz": 0.153}, "H7": {"Vzz_1e21_V_per_m2": 2.8, "asymmetry": 0.03, "isotope": "2H", "quadrupole_coupling_size_MHz": 0.193, "highest_NQR_line_MHz": 0.146}, "H8": {"Vzz_1e21_V_per_m2": 2.89, "asymmetry": 0.05, "isotope": "2H", "quadrupole_coupling_size_MHz": 0.199, "highest_NQR_line_MHz": 0.152}, "H9": {"Vzz_1e21_V_per_m2": 2.88, "asymmetry": 0.08, "isotope": "2H", "quadrupole_coupling_size_MHz": 0.199, "highest_NQR_line_MHz": 0.153}, "H10": {"Vzz_1e21_V_per_m2": 2.64, "asymmetry": 0.07, "isotope": "2H", "quadrupole_coupling_size_MHz": 0.182, "highest_NQR_line_MHz": 0.14}, "H11": {"Vzz_1e21_V_per_m2": 2.93, "asymmetry": 0.08, "isotope": "2H", "quadrupole_coupling_size_MHz": 0.202, "highest_NQR_line_MHz": 0.156}, "H12": {"Vzz_1e21_V_per_m2": 2.85, "asymmetry": 0.05, "isotope": "2H", "quadrupole_coupling_size_MHz": 0.197, "highest_NQR_line_MHz": 0.15}, "H13": {"Vzz_1e21_V_per_m2": 3.07, "asymmetry": 0.18, "isotope": "2H", "quadrupole_coupling_size_MHz": 0.212, "highest_NQR_line_MHz": 0.169}, "H14": {"Vzz_1e21_V_per_m2": 2.81, "asymmetry": 0.06, "isotope": "2H", "quadrupole_coupling_size_MHz": 0.195, "highest_NQR_line_MHz": 0.149}, "H15": {"Vzz_1e21_V_per_m2": 3.53, "asymmetry": 0.16, "isotope": "2H", "quadrupole_coupling_size_MHz": 0.244, "highest_NQR_line_MHz": 0.192}, "O1": {"Vzz_1e21_V_per_m2": 12.4, "asymmetry": 0.22, "isotope": "17O", "quadrupole_coupling_size_MHz": 7.7, "highest_NQR_line_MHz": 2.29}, "O2": {"Vzz_1e21_V_per_m2": -11.8, "asymmetry": 0.87, "isotope": "17O", "quadrupole_coupling_size_MHz": 7.29, "highest_NQR_line_MHz": 1.97}, "O3": {"Vzz_1e21_V_per_m2": -22.3, "asymmetry": 0.63, "isotope": "17O", "quadrupole_coupling_size_MHz": 13.8, "highest_NQR_line_MHz": 3.89}, "O4": {"Vzz_1e21_V_per_m2": -14.8, "asymmetry": 0.09, "isotope": "17O", "quadrupole_coupling_size_MHz": 9.18, "highest_NQR_line_MHz": 2.75}, "O5": {"Vzz_1e21_V_per_m2": 16.8, "asymmetry": 0.62, "isotope": "17O", "quadrupole_coupling_size_MHz": 10.4, "highest_NQR_line_MHz": 2.93}, "O6": {"Vzz_1e21_V_per_m2": -22.3, "asymmetry": 0.65, "isotope": "17O", "quadrupole_coupling_size_MHz": 13.8, "highest_NQR_line_MHz": 3.87}, "N1": {"Vzz_1e21_V_per_m2": -2.38, "asymmetry": 0.01, "isotope": "14N", "quadrupole_coupling_size_MHz": 1.18, "highest_NQR_line_MHz": 0.887}, "N2": {"Vzz_1e21_V_per_m2": -6.1, "asymmetry": 0.37, "isotope": "14N", "quadrupole_coupling_size_MHz": 3.01, "highest_NQR_line_MHz": 2.54}, "Cl": {"Vzz_1e21_V_per_m2": 37.3, "asymmetry": 0.24, "Vzz_axis": "towards a neighbouring C", "isotope": "35Cl", "quadrupole_coupling_size_MHz": 73.6, "highest_NQR_line_MHz": 37.1}}}, "ground_state": {"method": "r²SCAN+rVV10", "program": "dft", "energy_above_hull_meV_per_atom": 310, "magnetic_order": "none"}, "notes_on_the_results": {"notes": ["By Löwdin's projections, Cl's p orbital along the axis of Vzz holds 1.24 electrons, and the two across it 1.93 each on average. These counts move charge from anions to cations, so they compare only between sites with like neighbours, and to about 0.03 electron. In our tests such counts followed large changes of a gradient, but not always those of about 10%.", "Where the asymmetry is near 1, Vzz's sign and axis say little.", "The remaining notes are on the crystal's structure and ground state.", "Its volume ends 6% smaller than in the measured structure from which it began. The calculation leaves out thermal and zero-point expansion.", "In our tests on crystals of molecules, so narrow a gap in r²SCAN+rVV10 was typically 25 to 40% narrower than HSE06's, which may itself be too narrow."]}, "run_times": {"this_property": ["r²SCAN+rVV10 single point with electric field gradients (80 atoms, 60 k-points): 62 s on 16 vCPUs (Intel Xeon).", "r²SCAN+rVV10 single point (80 atoms, 60 k-points): 74 s on 16 vCPUs (Intel Xeon).", "Together these used 36 vCPU-minutes."]}}